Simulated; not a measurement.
{"formula": "In8Se", "space_group": "I4/mmm", "property": "electric field gradients and quadrupole couplings", "method": {"name": "r²SCAN", "program": "dft", "known_error": "In our tests on 74 crystals, 83 quadrupole couplings of various elements lay typically 10% from the measured ones, and within 25% four times in five, though small ones can be far off."}, "notes": ["Spin–orbit coupling is left out, which can move the gradients at and beside In. In our tests it moved some heavy elements' by next to nothing, and Bi's in Bi₂Se₃ by over half."], "caution": "Some of these results are doubtful; see the notes after them.", "structure": {"cell": {"a": 11.672, "c": 3.499}, "sites": [["In", "8h", 0.3472, 0.3472, 0], ["In", "8i", 0.3342, 0, 0], ["Se", "2a", 0, 0, 0]], "relaxed_in": "r²SCAN", "starting_structure": "a calculated one from the Alexandria database"}, "values": {"sites": null}, "ground_state": {"method": "r²SCAN", "program": "dft", "energy_above_hull_meV_per_atom": 99, "magnetic_order": "none"}, "notes_on_the_results": {"notes": ["The gradients are for atoms at rest. Vzz is the tensor's principal value of largest size, in 10²¹ V/m², and η its asymmetry. C_Q is the size of eQVzz/h, for ¹¹⁵In, which has spin 9/2 and Q = +772 mb (Stone, IAEA, INDC(NDS)-0833, 2021). A site's number counts its element's sites in the structure's order. None is given as a value, since a gradient at In didn't settle.", "At In1, Vzz = +6.59 at right angles to c and η = 0.96, so ¹¹⁵In has C_Q = 123 MHz and its highest NQR line at 18.9 MHz.", "The gradient at In2 didn't settle, since its Vzz of about −0.25 changes by 0.34 on a coarser mesh of k-points.", "By Löwdin's projections, In1's p orbital along the axis of Vzz holds 0.43 electrons, and the two across it 0.54 each on average. These counts move charge from anions to cations, so they compare only between sites with like neighbours, and to about 0.03 electron. In our tests an imbalance of under 0.2 electron followed the gradient poorly.", "Vzz at other sites: Se −7.65.", "At another element's site that isn't called unsure, a coarser mesh of k-points may change the gradient by up to a quarter, or by 0.04 × 10²¹ V/m² where it is small."]}, "run_times": {"this_property": ["r²SCAN single point with electric field gradients (9 atoms, 1,715 k-points): 14 s on 16 vCPUs (AMD EPYC).", "r²SCAN single point with electric field gradients (9 atoms, 768 k-points): 27 s on 4 vCPUs (AMD EPYC).", "r²SCAN single point (9 atoms, 375 k-points): 25 s on 4 vCPUs (AMD EPYC).", "Together these used 7.2 vCPU-minutes."]}}